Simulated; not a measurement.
{"formula": "Al2SiO4(OH)2", "space_group": "Pnma", "property": "relaxed structure and ground state", "method": {"name": "LAK", "program": "VASP 6.6.1", "in_general": "The crystal is relaxed with density functional theory in VASP, a plane-wave PAW code, using LAK, a meta-GGA functional, with spin. DFT starts from a learned potential's guess (PET-MAD or PET-OMat) where that lies near the starting structure, and from the starting structure too where the guess goes far. A few collinear magnetic orders are tried wherever a moment survives, and the relaxation keeps the starting symmetry unless such an order lowers it. All this is at 0 K, for perfectly ordered crystals, without zero-point energy, spin–orbit coupling, a Hubbard U or long-range dispersion forces. VASP gives the energies, forces and stresses, and our own optimiser moves the atoms and the cell, with the stress corrected for the finite cutoff.", "caveats": ["The real crystal has each H in one of two places at random. This is an ordered model of it."]}, "structure": {"cell": {"a": 8.973, "b": 8.558, "c": 4.686}, "sites": [["Al", "8d", 0.1298, 0.0809, 0.0955], ["H", "8d", 0.2231, 0.1352, 0.5497], ["Si", "4c", 0.4392, 0.25, 0.8978], ["O", "4c", 0.0304, 0.25, 0.2978], ["O", "4c", 0.2551, 0.25, 0.934], ["O", "8d", 0.0082, 0.5959, 0.2111], ["O", "8d", 0.2483, 0.5615, 0.9061]], "relaxed_in": "LAK", "starting_structure": "a calculated one from the Open Quantum Materials Database", "before_relaxation": {"space_group": "Pnma", "cell": {"a": 8.948, "b": 8.479, "c": 4.662}, "sites": [["Al", "8d", 0.1298, 0.0802, 0.0974], ["H", "8d", 0.2211, 0.1383, 0.5615], ["Si", "4c", 0.4392, 0.25, 0.9004], ["O", "4c", 0.0276, 0.25, 0.2897], ["O", "4c", 0.2531, 0.25, 0.9283], ["O", "8d", 0.0061, 0.5933, 0.2162], ["O", "8d", 0.2482, 0.5652, 0.9115]]}}, "values": {"volume_Å3_per_atom": 8.18, "density_g_per_cm3": 3.32, "formation_energy_eV_per_atom": -2.605, "band_gap_eV": 6.57, "least_direct_gap_eV": 6.57, "magnetic_order": "none"}, "notes_on_the_results": {"notes": ["Relaxed Al₂SiO₄(OH)₂: space group Pnma, 44 atoms in the primitive cell, 8.18 Å³ per atom, 3.32 g/cm³", "Neighbours: Al has 6 O at 1.83 to 1.98 Å [AlO₆ octahedron, angles 84 to 101°]. H has 1 O at 0.96 Å, and faces 1 O at 2.07 Å (O–H···O 152°). Si has 4 O (1 at 1.64, 2 at 1.65 and 1 at 1.66 Å) [SiO₄ tetrahedron, angles 106 to 114°]. O1, O2 and O3 have 1 Si at 1.64 to 1.66 Å and 2 Al at 1.90 to 1.98 Å. O4 has 1 H at 0.96 Å and 2 Al at 1.83 and 1.84 Å (Al–O–Al 142°). The shortest Al–Al distance is 2.85 Å and Al–Si 3.22 Å.", "Formation energy: −2.605 eV per atom, from fcc Al (space group Fm-3m), H₂ molecules, Si (space group Fd-3m) and O₂ molecules.", "Magnetism: no moments survive from a start with parallel spins.", "Band gap (LAK): 6.57 eV, direct, at Γ."]}, "run_times": {"this_calculation": ["The learned potential PET-MAD, first guess at the structure, which DFT may not use (44 atoms): 22 s on 4 vCPUs (AMD EPYC).", "VASP, LAK single point (44 atoms, 16 k-points, spin-polarised, light settings): 12 min on 4 vCPUs (AMD EPYC).", "VASP, LAK single point (44 atoms, 60 k-points): 5.3 min on 16 vCPUs (AMD EPYC).", "The learned potential PET-OMat, finite-difference Hessian to precondition DFT's relaxation (44 atoms): 14 s on 4 vCPUs (Intel Xeon).", "VASP, LAK relaxation (44 atoms, 16 k-points, 3 steps): 6.5 min on 16 vCPUs (AMD EPYC).", "VASP, LAK single point with band energies (44 atoms, 24 k-points, bands at 72 k-points): 16 min on 16 vCPUs (AMD EPYC).", "Together these used 8.2 vCPU-hours."]}}